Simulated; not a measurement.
{"formula": "HgCdSeS", "space_group": "R3m", "property": "point defect", "of": {"defect": "Cd vacancy"}, "method": {"name": "r²SCAN+rVV10 supercell at one k-point, searched from several starting structures in PBEsol, corrected for its size, and set against HSE06's band edges", "program": "VASP 6.6.1, with our DFT code for the band edges and the permittivity, and pydefect 0.10.1 for the correction"}, "notes": ["Only the nearest neighbours are listed, so longer bonds may be left out.", "The remaining notes are on the crystal's structure and ground state.", "The ground state's two gaps alone don't show whether spin–orbit coupling has inverted the bands."], "caution": "Some of these results are doubtful; see the notes after them.", "values": {"stable_charges": null, "transition_levels": null, "formation_energy_with_fermi_level_at_valence_band_top_eV": null, "formation_energy_with_fermi_level_in_mid_gap_eV": null}, "structure": {"cell": {"a": 4.239, "c": 20.782}, "sites": [["Hg", "3a", 0, 0, 0], ["Cd", "3a", 0, 0, 0.4917], ["Se", "3a", 0, 0, 0.6192], ["S", "3a", 0, 0, 0.1227]], "relaxed_in": "r²SCAN+rVV10", "starting_structure": "a calculated one from the Alexandria database"}, "ground_state": {"method": "r²SCAN+rVV10", "program": "our DFT code", "energy_above_hull_meV_per_atom": 37, "magnetic_order": "none"}, "notes_on_the_results": {"notes": ["Charges from +4 to −2 were calculated, in a supercell of 48 atoms whose images lie 11.2 Å apart. There, at one mean-value k-point, away from Γ, VASP relaxed 28 defect structures with PBEsol, and then, with r²SCAN+rVV10, the best at each charge that the defect held. A relaxation stops, often at its first step in the second functional, once it is predicted to gain under 4 meV more in the first or 8 meV in the second, and that gain is counted. One that runs out of steps may have up to 50 meV left. The size correction (after Kumagai and Oba) uses a static permittivity of 13.1 to 15.6 by axis, from our DFT code's perturbation theory with r²SCAN. That functional gives this crystal a direct gap of only 0.21 eV, so the permittivity is a rough one, from a coarse k-mesh that avoids the points of high symmetry.", "The band edges are HSE06's, by our DFT code, 0.7 eV apart. Aligned by the mean electrostatic potential, HSE06's valence-band top lies 0.26 eV below r²SCAN+rVV10's, and its conduction-band bottom 0.28 eV above r²SCAN+rVV10's, whose gap is 0.16 eV with the supercell's settings. These values leave out spin–orbit coupling, which narrows the ground state's gap by 0.08 eV. Unless it is said below, a deep level stays put while those edges move, so its depth changes by that edge's shift.", "The defect's levels aren't settled, since at a charge of +4 the whole cell rearranged. Started from the same rearrangement, the perfect supercell gains nothing that matters in PBEsol, so the rearrangement is the defect's own, and reaches too far for this cell.", "The study goes on without counting those runs of the defect, so none of the numbers below is settled. That leaves no calculated state at a charge of +4, though one there may be stable. It may lie far lower, so any formation energy below may be far too high, and any charge beyond those that were calculated is a guess. As the Fermi level rises through the gap, the defect's charge goes from +2 to 0, then −2. (+2/0) lies 0.20 eV above the valence-band top and 0.49 eV below the conduction-band bottom. It takes more than one electron at once, and there the charge +1 lies at most 0.20 eV higher (which is what a free hole adds to the charge of 0), so the size of any negative U isn't known. (0/−2) lies 0.25 eV above the valence-band top and 0.44 eV below the conduction-band bottom. It takes more than one electron at once (negative U), and there the charge −1 lies 0.12 eV higher by a hydrogen-like estimate.", "At a charge of −2, its 3 nearest S (at first 2.56 Å away) move about 0.15 Å inwards, and its nearest Se (at first 2.65 Å away) moves about 0.35 Å inwards. At a charge of 0, one Se atom nearby moves 1.1 Å towards the site, and then has 1 S at 2.26 Å and 2 Hg at 2.68 Å. At a charge of +2, one Se atom nearby moves 2.4 Å, into the empty site, and then has 2 S at 2.26 Å.", "Formation energy, not settled: 1.63 eV with the Fermi level in mid-gap (1.41 eV at the valence-band top and 0.93 eV at the conduction-band bottom), under the conditions of growth that favour the defect most, with a chemical potential, counted from the element at 0 K, of −1.57 eV for Cd, in equilibrium with elemental S and solid CdS from the Materials Project. Under the conditions that favour it least, it costs 0.63 eV more. These energies put the crystal 37 meV per atom above its competing phases of other formulas, so it is taken as level with them, which narrows the chemical potentials' range or fixes them.", "At a charge of 0 or above, the vacancy's holes can bond the anions around it in many ways. So further starting structures brought those anions together, or moved one towards the empty site. The most promising new structures, if any, were also relaxed in r²SCAN+rVV10, and count where it finds them clearly lower. A still lower one isn't ruled out. That near the valence-band top, and at so high a charge, (+2/0) may not lie in the gap at all, given the error of the correction for the cell's size.", "These further numbers aren't settled. A state at a charge of +4 isn't counted, since the whole cell rearranged. If it is counted, then by r²SCAN+rVV10's own states, at +4, +3, +2, 0 and −2, the uncounted state at a charge of +4 misses being stable by 0.22 eV.", "The remaining notes are on the crystal's structure and ground state.", "In r²SCAN+rVV10, a gap as narrow as this crystal's is often half the real one, or less."], "on_the_method": {"known_error": "This sort of defect wasn't checked systematically, but donors' levels deeper than 0.1 eV were 0.4 eV from measured ones on average, and anion vacancies' 0.6 eV; formation energies were 0.5 eV off for Schottky and Frenkel pairs, nearly all in halides, and a like calculation of neutral oxygen vacancies was 0.8 eV off."}}, "run_times": {"this_property": ["Our DFT code, r²SCAN single point, 2 runs (4 atoms): 6 s (108 k-points) and 12 s (392 k-points) on 4 vCPUs (AMD EPYC).", "Our DFT code, r²SCAN single point with band energies, 4 runs (4 atoms, 242 k-points): from 7 s (bands at 12 k-points) to 20 s (bands at 150 k-points) on 4 vCPUs (AMD EPYC), summing to 45 s.", "Our DFT code, HSE06 single point with band energies, 2 runs (4 atoms, 196 k-points): 29 s (bands at 1 k-point) and 58 s (bands at 3 k-points) on 16 vCPUs (AMD EPYC).", "Our DFT code, r²SCAN single point with band energies (4 atoms, 196 k-points, bands at 4 k-points): 8 s on 4 vCPUs (Intel Xeon Platinum 8488C).", "Our DFT code, r²SCAN DFPT permittivity and Born charges with their ground state (4 atoms, 108 k-points): 4.6 min on 4 vCPUs (Intel Xeon Platinum 8259CL).", "Our DFT code, r²SCAN DFPT Γ-point phonons with their ground state (4 atoms, 108 k-points): 3.9 min on 4 vCPUs (Intel Xeon 6975P-C).", "pydefect, finite-size charge corrections, 25 runs: 2 to 3 s each on 4 vCPUs, summing to 54 s.", "Its runs, timed or not, include those on the perfect crystal, and any on an element, but not those behind its hull of competing phases."]}}